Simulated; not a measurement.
{"formula": "Y3Rh9Sn3Si2", "space_group": "P-62m", "property": "Mössbauer parameters", "of": {"nucleus": "119Sn"}, "method": {"name": "r²SCAN", "program": "dft", "known_error": "In our tests its isomer shifts missed 27 measured ones by 0.12 mm/s on average, and its splittings were typically a quarter off, and too large for tin(II)."}, "notes": ["The parameters are for atoms at rest. Velocities are for the γ ray of 23.87 keV. The splitting has the sign of eQVzz, for the excited level's tabulated quadrupole moment Q of −132 mb (Stone, IAEA, INDC(NDS)-0833, 2021).", "The isomer shift is against CaSnO₃ or SnO₂, from the density at the nucleus by a straight line that is fitted to the measured shifts of 27 sites. How well it ranks similar crystals hasn't been tested.", "Spin–orbit coupling is left out, which can move the gradients at and beside Sn. In our tests it moved some heavy elements' by next to nothing, and Bi's in Bi₂Se₃ by over half."], "values": {"sites": {"Sn": {"isomer_shift_mm_per_s": 1.43, "quadrupole_splitting_mm_per_s": -0.37, "Vzz_1e21_V_per_m2": 4.29, "asymmetry": 0.44, "Vzz_axis": "along c"}}}, "structure": {"cell": {"a": 9.755, "c": 3.484}, "sites": [["Y", "3f", 0.3989, 0, 0], ["Rh", "3g", 0.1636, 0, 0.5], ["Rh", "6k", 0.1847, 0.7018, 0.5], ["Sn", "3f", 0.7596, 0, 0], ["Si", "2c", "1/3", "2/3", 0]], "relaxed_in": "r²SCAN", "starting_structure": "a calculated one from the Materials Cloud three-dimensional crystals database, as copied in the data set Massive Atomic Diversity"}, "ground_state": {"method": "r²SCAN", "program": "dft", "energy_above_hull_meV_per_atom": 0, "magnetic_order": "none"}, "notes_on_the_results": {"notes": ["By Löwdin's projections, Sn's valence shell holds 1.29 s and 2.78 p electrons, of which the p orbital along the axis of Vzz holds 0.86 electrons, and the two across it 0.96 each on average. These counts move charge from anions to cations, so they compare only between sites with like neighbours, and to about 0.03 electron. In our tests an imbalance of under 0.2 electron followed the gradient poorly. In a few test crystals an s electron was worth about +3.6 mm/s of shift, and a p electron −0.4."]}, "run_times": {"this_property": ["r²SCAN single point with electric field gradients (17 atoms, 882 k-points): 26 s on 16 vCPUs (AMD EPYC).", "r²SCAN single point with electric field gradients (17 atoms, 350 k-points): 38 s on 4 vCPUs (AMD EPYC).", "r²SCAN single point (17 atoms, 350 k-points): 55 s on 4 vCPUs (AMD EPYC).", "Together these used 13 vCPU-minutes."]}}